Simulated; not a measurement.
{"formula": "HgCd3Se4", "space_group": "P-43m", "property": "effective masses", "method": {"name": "r²SCAN+rVV10 without spin–orbit coupling or phonons, as the bare bands' conductivity masses, averaged over each edge's carriers at 300 K", "program": "The DFT code and BoltzTraP2 26.3.1", "known_error": "In our tests against HSE06 with spin–orbit coupling, r²SCAN's mean masses were 8% off for the electrons of 12 semiconductors and 13% off for the holes of nine, which were mostly too light."}, "notes": ["The distance to the next band is the least at one k-point, among the states within 0.1 eV of the edge.", "Spin–orbit coupling on its heavy atoms can change the masses markedly.", "Spin–orbit coupling splits a degenerate valence top, and in our tests on nine cubic crystals made the holes' density-of-states mass 1.8 times lighter.", "The remaining notes are on the crystal's structure and ground state.", "Without spin–orbit coupling, a narrow gap in r²SCAN+rVV10 of a compound of Sb, Te, Hg or Tl can be too wide as well as too narrow.", "With spin–orbit coupling a gap in r²SCAN+rVV10 is usually too narrow, so it needn't be nearer the real one than the gap without."], "values": {"electron_mass_mₑ": 0.068, "electron_density_of_states_mass_mₑ": 0.062, "effective_density_of_conduction_states_at_300_K_per_cm3": 3.9e+17, "conduction_bottom_at": "Γ", "distance_to_the_next_conduction_band_eV": 2.62, "hole_mass_mₑ": 0.72, "hole_density_of_states_mass_mₑ": 2.0, "effective_density_of_valence_states_at_300_K_per_cm3": 6.9e+19, "valence_top_at": "Γ", "distance_to_the_next_valence_band_eV": 0.0}, "structure": {"cell": {"a": 6.113}, "sites": [["Hg", "1a", 0, 0, 0], ["Cd", "3c", 0, 0.5, 0.5], ["Se", "4e", 0.2516, 0.2516, 0.2516]], "relaxed_in": "r²SCAN+rVV10", "starting_structure": "a calculated one from the Alexandria database"}, "ground_state": {"method": "r²SCAN+rVV10", "program": "dft", "energy_above_hull_meV_per_atom": 9, "magnetic_order": "none"}, "notes_on_the_results": {"notes": ["Three bands meet at the valence top."]}, "run_times": {"this_property": ["r²SCAN+rVV10 single point with band energies, 2 runs (8 atoms, 5×5×5 k-mesh): 14 s (bands at 19 k-points) and 30 s (bands at 73 k-points) on 4 vCPUs (AMD EPYC).", "r²SCAN+rVV10 single point with band energies, 4 runs (8 atoms, 5×5×5 k-mesh): from 14 s (bands at 132 k-points) to 32 s (bands at 320 k-points) on 16 vCPUs (AMD EPYC), summing to 94 s.", "BoltzTraP2, band interpolation and Boltzmann transport (8 atoms, 4 bands, 383 irreducible k-points): 9 s on 4 vCPUs (AMD EPYC).", "Together these used 29 vCPU-minutes."]}}